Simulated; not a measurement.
{"step": "CF3C(O)O* → CF2C(O)O* + F*", "face": "Ir(100)", "about": "Part of a network of reactions for the thermal atomic layer deposition of Ir on itself. The slab was cut from the crystal at rev-vdW-DF2's lattice (a = 3.859 Å), and is 7.7 Å thick, with its lowest 60% of atoms held. In rev-vdW-DF2 its surface energy is 22% above that of the lowest face that was tried, (111). In rev-vdW-DF2's tests of this slab with Cl, CO and an adatom, a finer k-mesh than the energies' moved an energy of adsorption by up to 0.009 eV (0.5%), a wider cell (where the site was the same) by 0.02 eV (0.9%), and more held layers by 0.06 eV (3.3%), where the percentages are of those energies' mean size. This face is as it was cut. A real clean Ir(100) takes on a denser, nearly hexagonal top layer, which many adsorbates undo, and which wasn't calculated.", "method": "Plane-wave PAW DFT in our DFT code. rev-vdW-DF2 made the structures and vibrations, from starts that learned potentials proposed, and r²SCAN+rVV10, optB88-vdW and RPBE are single points on those structures. optB88-vdW is close kin to rev-vdW-DF2, so their agreement shows little, and RPBE has no dispersion, so it binds large fragments too weakly. A star marks what is adsorbed. Each fragment is alone in its cell on a clean face, where a film that grows is crowded and rough. Energies are electronic, with no zero-point energy unless they say so. The slab is Ir80, with its lowest 48 atoms held, in a cell of 1.19 nm² by 25 Å, with a dipole correction. Its k-mesh is 2×2 shifted for structures and 3×3 shifted for energies, which are extrapolated from a Gaussian smearing of 0.2 eV. Each energy had a search for lower electronic states. rev-vdW-DF2's also tested for a magnet, and the other methods have spin only where it found one. Wavenumbers are with the slab held still, so by the reduced mass the stretch of a bond to one of its atoms is too low, by up to about half where that atom is much the lighter. Reactants and products are each at their lowest found, and apart, from runs that aren't among those timed here. Atoms count as bonded within 1.22 times the sum of their covalent radii plus 0.1 Å, and hollows of different stacking aren't told apart.", "search": "The learned potential PET-MAD began 18 scans and 40 guesses with the bonds half made, and refined the lowest, which it also tried at 24 other places. Another learned potential climbed from 32 copies of the lowest tops. DFT tried 4 of the lowest paths, and a lower one may exist. Moves between sites and conformers are taken to be faster than the step. One calculator jumped between all these structures, which is the likely cause of any warning on its trajectory's energy.", "known_errors": ["Against 15 barriers of small molecules on Ru, Rh, Ir and NiAl, derived from measurements (three are those of functionals that match molecular beams, one of them RPBE), the mean absolute error was 0.41 eV (46% of the mean size) in rev-vdW-DF2, 0.50 (55%) in r²SCAN+rVV10, 0.35 (39%) in optB88-vdW and 0.16 (18%) in RPBE. On average rev-vdW-DF2 put the 7 from the gas 0.56 eV (77%) too low, the 5 splittings on the surface 0.29 eV (31%) too low and the 3 recombinations 0.28 eV (22%) too high. In rev-vdW-DF2, 29 differences between them of over 0.2 eV (0.87 on average) were 58% off, and 86% had the right sign. So rev-vdW-DF2 missed our pass mark (0.2 eV and 25%, with differences under 50% off and 85% right in sign). RPBE met it. Trends between faces are barely tested. No measured case had a halogen, a precursor or a large ligand, or was on Mo or a silicide.", "A random 162 steps were searched again on PET-MAD alone, about three times as hard and from another seed. In rev-vdW-DF2 its top was over 0.1 eV lower (about 14% of a typical barrier) in 24, and that much higher in 11. Only 10 of the lower ones were converged saddles that lead to the products, and those were at most 0.5 eV lower.", "As a test of the program alone, VASP made r²SCAN+rVV10 single points on the same structures for 1099 steps of smaller fragments without spin. Its barriers differed from our DFT code's by a mean 0.004 eV (0.6% of their mean size), and by at most 0.03."], "outcome": "The top is a saddle that was converged on DFT's forces, with a negative curvature along its mode. DFT relaxations from its two sides gave the structures before and after it. Those could stop at 0.05 eV/Å, so either may be a shelf and no true minimum.", "top_above_the_reactants_eV": {"rev-vdW-DF2": 1.29, "r²SCAN+rVV10": 1.35, "optB88-vdW": 1.24, "RPBE": 1.63, "range": "0.39 eV, 28% of their mean size (0.11 eV without RPBE)"}, "reaction_energy_eV": {"rev-vdW-DF2": -0.01, "r²SCAN+rVV10": -0.25, "optB88-vdW": -0.02, "RPBE": 0.62, "range": "0.87 eV, 387% of their mean size (0.24 eV without RPBE)", "signs": "differ, but only by RPBE's"}, "rates": {"about": "By transition-state theory, at kT/h over the highest in free energy of the top and the two sides, with no tunnelling, diffusion or count of equivalent paths. Where two fragments meet, a constant is per site, and is to be multiplied by both coverages. The adsorbate's atoms vibrate harmonically on a rigid slab, with imaginary modes and those under 50 cm⁻¹ raised to that, which understates the entropy of what is loosely bound.", "°C": [200, 300, 400], "forward": {"rev-vdW-DF2_zero_point_change_to_the_top_eV": -0.08, "rev-vdW-DF2_prefactor_over_the_top_at_300_°C_per_s": "4.7e+12", "log10_rate_constant_per_s": {"rev-vdW-DF2": [-0.4, 2.0, 3.6], "r²SCAN+rVV10": [-1.0, 1.4, 3.2], "optB88-vdW": [0.2, 2.4, 4.0], "RPBE": [-4.0, -1.0, 1.1], "range": [4.2, 3.4, 2.9], "range_without_RPBE": [1.2, 1.0, 0.8]}}, "backward": {"rev-vdW-DF2_zero_point_change_to_the_top_eV": 0.01, "rev-vdW-DF2_prefactor_over_the_top_at_300_°C_per_s": "3.4e+13", "log10_rate_constant_per_s": {"rev-vdW-DF2": [-0.5, 2.0, 3.7], "r²SCAN+rVV10": [-3.7, -0.7, 1.5], "optB88-vdW": [-0.1, 2.3, 4.0], "RPBE": [2.6, 4.6, 5.9], "range": [6.3, 5.3, 4.4], "range_without_RPBE": [3.6, 3.0, 2.5]}}}, "in_rev-vdW-DF2": {"apart": {"CF3C(O)O*": "O to 1 Ir (×2)", "F*": "F to 2 Ir", "CF2C(O)O*": "O to 1 Ir; O to 2 Ir; C to 1 Ir"}, "along_the_path": {"before": {"eV_against_the_top_on_the_structures_mesh": -1.29, "parting_C4–F6_Å": 1.35, "bonded": "O to 1 Ir (×2)"}, "top": {"eV_against_the_top_on_the_structures_mesh": 0.0, "parting_C4–F6_Å": 1.99, "bonded": "O to 1 Ir (×2); F to 1 Ir"}, "after": {"eV_against_the_top_on_the_structures_mesh": -0.13, "parting_C4–F6_Å": 3.1, "bonded": "O to 1 Ir (×2); F to 1 Ir"}}, "at_the_top": {"bonds_to_the_slab_Å": {"O1–Ir(s)": [2.1], "O3–Ir(s)": [2.08], "F6–Ir(s)": [2.08]}, "own_bonds_Å": {"O1–C2": 1.28, "C2–O3": 1.28, "C2–C4": 1.45, "C4–F5": 1.3, "C4–F7": 1.3}, "bader_charge_e": -0.85, "bader_charges_e": {"O1": -1.04, "C2": 1.56, "O3": -1.05, "C4": 1.47, "F5": -0.61, "F6": -0.57, "F7": -0.61}, "work_function_eV": {"clean": 5.81, "with_it": 5.32}, "d_band_centre_of_the_bonded_atoms_when_clean_eV": -2.02, "largest_move_of_a_slab_atom_Å": 0.11, "wavenumbers_cm-1": "256i 54 66 89 120 148 187 211 233 265 365 471 474 582 624 667 844 1176 1344 1364 1436", "structure_Å": "O1 0.00 0.00 2.01; C2 1.18 -0.05 2.53; O3 2.18 -0.73 2.12; C4 1.47 0.96 3.53; F5 0.54 1.71 4.02; F6 2.23 2.16 2.14; F7 2.53 0.88 4.27; Ir(s) -0.36 -0.74 0.08; Ir(s) 2.49 -0.76 0.07; Ir(s) 2.44 2.07 0.08"}}, "run_times": ["a search for a fragment's poses with the learned potential PET-MAD (87 atoms): 724 s on 16 vCPUs (AMD EPYC).", "a search for a step's saddles with the learned potential PET-MAD (87 atoms): 2,270 s on 16 vCPUs (Intel Xeon).", "rev-vdW-DF2 search for a saddle and its ends in our DFT code, with the learned potential PET-MAD choosing the steps, 2 runs (87 atoms): 1,266 to 1,812 s each on 16 vCPUs (AMD EPYC, Intel Xeon).", "rev-vdW-DF2 relaxation of a slab in our DFT code (80 atoms): 58 s on 16 vCPUs (Intel Xeon).", "rev-vdW-DF2 single point on a slab in our DFT code, with a search for lower electronic states, 3 runs (80 to 87 atoms): 29 to 771 s each on 16 vCPUs (AMD EPYC, Intel Xeon).", "r²SCAN+rVV10 single point on a slab in our DFT code, with a search for lower electronic states, 2 runs (80 to 87 atoms): 193 to 340 s each on 16 vCPUs (AMD EPYC, Intel Xeon).", "optB88-vdW single point on a slab in our DFT code, with a search for lower electronic states, 2 runs (80 to 87 atoms): 49 to 96 s each on 16 vCPUs (AMD EPYC).", "RPBE single point on a slab in our DFT code, with a search for lower electronic states, 2 runs (80 to 87 atoms): 46 to 56 s each on 16 vCPUs (AMD EPYC).", "searches for saddles and their ends with a learned potential, and not DFT (87 atoms): 20 s on one shared H100.", "rev-vdW-DF2 force constants of an adsorbate by finite differences in our DFT code, 2 runs (87 atoms): 546 to 595 s each on 16 vCPUs (AMD EPYC)."]}